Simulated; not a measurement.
{"formula": "Hg2PdPuO6", "space_group": "C2/m", "property": "altermagnetism and spin splitting", "method": {"name": "r²SCAN", "program": "dft", "known_error": "Its classing of a given order agreed with a second analysis for all 137 antiferromagnets in our tests, so it is as sure as the calculated order and structure."}, "notes": ["These values belong to the calculated collinear order, which may well not be the real one, and another order would have others.", "The values leave out spin–orbit coupling.", "The remaining notes are on the crystal's structure and ground state.", "A partly filled 5f shell has several states in r²SCAN, and a calculation can end in one that is up to 0.1 eV per atom above the lowest, with another gap and another ranking of the magnetic orders.", "The moments on plutonium are the spins alone, without the orbital moment, which opposes the spin and is usually as large or larger. The real moments on plutonium, and their order, may be quite different, or they may vanish.", "r²SCAN puts the filled 5f levels of plutonium too high and the empty ones too low, so the real gap may be much wider than r²SCAN's, as it was by 1.5 to 2 eV in our tests of three dioxides.", "The ground state leaves out spin–orbit coupling, which may narrow its gap.", "r²SCAN can choose the wrong magnetic order, or give one to a crystal that really has none."], "values": {"is_altermagnet": false, "largest_spin_moment_within_a_sphere_μB": 2.0}, "structure": {"cell": {"a": 10.639, "b": 5.719, "c": 4.895, "beta": 111.66}, "sites": [["Hg", "4i", 0.2176, 0, 0.6984], ["Pd", "2a", 0, 0, 0], ["Pu", "2d", 0, 0.5, 0.5], ["O", "4i", 0.3374, 0, 0.1676], ["O", "8j", 0.091, 0.2327, 0.3122]], "relaxed_in": "r²SCAN", "starting_structure": "a calculated one from the Alexandria database"}, "ground_state": {"method": "r²SCAN", "program": "dft", "energy_above_hull_meV_per_atom": 103, "magnetic_order": "antiferromagnetic"}, "notes_on_the_results": {"notes": ["In the calculated order, spins are opposed in all of the Pu–Pu pairs at 4.90 Å and in all at 5.72 Å. The real crystal's pattern can be another.", "It isn't an altermagnet, since a translation takes one spin's atoms to the other's, which makes the two spins' bands the same at every k-point. None of the orders that were searched is one."]}}